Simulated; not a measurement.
{"formula": "Y2ZrRh3", "space_group": "P-3m1", "property": "relaxed structure and formation energy", "method": {"name": "r²SCAN", "program": "dft", "known_error": "On alloys and other crystals with few anions or none in our tests, it missed measured formation enthalpies by 0.05 eV per atom and volumes by 1.5% on average. Its competing phases and elements may have used any of our builds. Put on one zero, their energies agreed within 0.13 meV per atom in nine of ten, but about one magnetic run in fifty ended in another state."}, "notes": ["A learned potential took the relaxation's first steps, and DFT finished it. No distortion of lower symmetry was looked for, except any that an order of spins or orbitals brings, so the crystal may be unstable against one.", "The hull is built from a list of measured and predicted phases of these elements, in the same method. Most of those were relaxed by a learned potential and then loosely by DFT, which in a few left the potential's cell as it was.", "In our tests the cohesive energies of 22 transition metals missed by 0.4 eV per atom on average, and a compound carries its elements' errors in proportion.", "The states at the Fermi level are averaged over about 0.1 eV.", "A label such as Rh1 counts that element's sites, in the structure's order.", "The formation energy is relative to hcp Y (ferromagnetic in r²SCAN, unlike the real metal; the moments lower that metal by about 40 meV per Y atom), ω-Zr (lower in r²SCAN than its usual form) and fcc Rh.", "Our list of phases has no other structure of this formula, so none was compared."], "structure": {"cell": {"a": 4.743, "c": 5.91}, "sites": [["Y", "2d", "1/3", "2/3", 0.3352], ["Zr", "1a", 0, 0, 0], ["Rh", "1b", 0, 0, 0.5], ["Rh", "2d", "1/3", "2/3", 0.8585]], "relaxed_in": "r²SCAN", "before_relaxation": {"source": "a calculated one from the Alexandria database", "space_group": "P-3m1", "cell": {"a": 4.774, "c": 5.936}, "sites": [["Y", "2d", "1/3", "2/3", 0.3348], ["Zr", "1a", 0, 0, 0], ["Rh", "1b", 0, 0, 0.5], ["Rh", "2d", "1/3", "2/3", 0.856]]}}, "values": {"formation_energy_eV_per_atom": -0.839, "energy_above_hull_meV_per_atom": 34, "cohesive_energy_eV_per_atom": 5.88, "band_gap_eV": 0.0, "states_at_fermi_level_per_eV_per_atom": 0.58, "unenhanced_sommerfeld_coefficient_mJ_per_K2_per_mol_of_atoms": 1.38, "density_g_per_cm3": 8.33, "volume_Å3_per_atom": 19.19, "magnetic_order": "none", "dimensions_of_bonding": 3, "is_polar": false, "nearest_neighbours_Å": {"Y–Rh": 2.82, "Zr–Rh": 2.86}, "neighbours": {"Y": "8 Rh at 2.82 to 3.09 Å, 3 Y at 3.36 Å and 3 Zr at 3.38 Å", "Zr": "8 Rh (6 at 2.86 and 2 at 2.96 Å) and 6 Y at 3.38 Å", "Rh1": "6 Y at 2.91 Å, 2 Zr at 2.96 Å and 6 Rh at 3.46 Å", "Rh2": "5 Y (1 at 2.82, 3 at 2.97 and 1 at 3.09 Å), 3 Zr at 2.86 Å and 6 Rh (3 at 3.21 and 3 at 3.46 Å)"}, "lowest_mixture_of_other_formulas": [{"formula": "YRh", "space_group": "Pm-3m", "share_of_atoms": 0.667, "formation_energy_eV_per_atom": -0.874, "structure_is_from": "the Materials Project"}, {"formula": "ZrRh", "space_group": "Pnma", "share_of_atoms": 0.333, "formation_energy_eV_per_atom": -0.871, "structure_is_from": "the Materials Project"}], "energy_above_that_mixture_meV_per_atom": 34}, "notes_on_the_results": {"notes": ["No lower state came from starting with parallel or opposed spins."]}, "run_times": {"relaxation_and_ground_state": ["The learned potential PET-MAD, first guess at the structure, which DFT may not use (6 atoms): 14 s on 4 vCPUs (AMD EPYC).", "r²SCAN single point, 10 runs: from 6 s (6 atoms, 288 k-points, light settings) to 17 s (12 atoms, 144 k-points, spin-polarised, light settings) on 4 vCPUs, summing to 2.1 min.", "r²SCAN single point (12 atoms, 144 k-points, spin-polarised, light settings): 12 s on 16 vCPUs (AMD EPYC).", "r²SCAN relaxation (6 atoms, 448 k-points, 5 steps): 15 s on 4 vCPUs (AMD EPYC).", "r²SCAN single point with band energies (6 atoms, 525 k-points, bands at 227 k-points): 23 s on 4 vCPUs (Intel Xeon).", "Together these used 15 vCPU-minutes."]}}